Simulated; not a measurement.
{"formula": "Cs6HCl3F2", "space_group": "C2/m", "property": "effective masses", "method": {"name": "r²SCAN+rVV10 without spin–orbit coupling or phonons, as the bare bands' conductivity masses, averaged over each edge's carriers at 300 K", "program": "The DFT code and BoltzTraP2 26.3.1", "known_error": "We have no test on bands as narrow as its holes', whose masses depend strongly on the functional, and whose real carriers often hop as small polarons, while in our tests the electrons' masses of 12 semiconductors were 8% off HSE06's."}, "notes": ["A carrier's mass is the harmonic mean over directions.", "The distance to the next band is the least at one k-point, among the states within 0.1 eV of the edge.", "Values are capped at 50 mₑ. A heavier mass is only rough, and the interpolation's noise can make it far too light.", "Coordinates of k are in the reciprocal axes of the conventional cell.", "The remaining notes are on the crystal's structure and ground state.", "The gap in r²SCAN+rVV10 is typically 20 to 30% too narrow, by our tests."], "structure": {"cell": {"a": 7.852, "b": 13.596, "c": 8.033, "beta": 109.01}, "sites": [["Cs", "4i", 0.2725, 0, 0.7894], ["Cs", "8j", 0.2427, 0.1715, 0.2134], ["H", "2a", 0, 0, 0], ["Cl", "2d", 0, 0.5, 0.5], ["Cl", "4h", 0, 0.1626, 0.5], ["F", "4g", 0, 0.3324, 0]], "relaxed_in": "r²SCAN+rVV10", "starting_structure": "a calculated one from the Alexandria database"}, "values": {"electron_mass_mₑ": 0.7, "electron_masses_by_direction_mₑ": {"along a": 0.65, "along b": 0.65, "normal to the ab plane": 0.85}, "electron_density_of_states_mass_mₑ": 1.6, "effective_density_of_conduction_states_at_300_K_per_cm3": 5e+19, "conduction_bottom_at": "zone-boundary point k = (0, 1, 0)", "distance_to_the_next_conduction_band_eV": 0.27, "hole_mass_mₑ": 15, "hole_masses_by_direction_mₑ": {"at 2° from [10−1]": 6.5, "at 3° from [101]": 40, "along b": "over 50"}, "hole_density_of_states_mass_mₑ": 15, "effective_density_of_valence_states_at_300_K_per_cm3": 1.5e+21, "valence_top_at": "near k = (0.58, 0, 0.08)", "distance_to_the_next_valence_band_eV": 1.95}, "ground_state": {"method": "r²SCAN+rVV10", "program": "dft", "energy_above_hull_meV_per_atom": 40, "magnetic_order": "none"}, "notes_on_the_results": {"notes": ["Holes, whose edge lies at a point near k = (0.58, 0, 0.08): 6.47 mₑ at 2° from [10−1], 39.7 at 3° from [101] and 61 along b, with a harmonic mean of 15.3. Their density-of-states mass, with all bands and valleys, is 15.4 mₑ. At the edge's own wavevector, the next band lies 2.09 eV lower. Among the states within 0.1 eV of the edge, that vertical distance falls to about 1.95 eV."]}, "run_times": {"this_property": ["r²SCAN+rVV10 single point with band energies, 6 runs (12 atoms, 3×3×3 k-mesh): from 5 s (bands at 59 k-points) to 22 s (bands at 320 k-points) on 16 vCPUs, summing to 85 s.", "r²SCAN+rVV10 single point with band energies (12 atoms, 3×3×3 k-mesh, bands at 1 k-point): 9 s on 4 vCPUs (Intel Xeon).", "BoltzTraP2, band interpolation and Boltzmann transport (12 atoms, 4 bands, 613 irreducible k-points): 21 s on 4 vCPUs (AMD EPYC).", "Together these used 25 vCPU-minutes."]}}